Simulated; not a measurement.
{"material": "amorphous SiO₂/largely crystalline HfO₂ with an oxide layer of 75% Zr and 25% Y", "family": "dipole layers between amorphous silica and largely crystalline hafnia", "design": {"dopant": "Y", "codopant": "Zr", "share": 75}, "added_cations_1e14_per_cm2": {"Y": 1.81, "Zr": 5.44}, "method": "Learned potentials made this structure. NEP89 quenched the two films, and PET-MAD relaxed them, and then, with every mass set to 25 u, melted the middle of the stack at 5000 K, held it at 3200 K for 4.5 ps, cooled it to 1400 K in 9 ps and then to 100 K, and relaxed it. r²SCAN at 500 eV (PAW, Γ point, dipole correction) then relaxed it for up to 12 steps, towards 0.12 eV/Å. Atoms tagged 0 stayed where the potentials put them, and those tagged 2 moved as one body. The undoped stacks' and crystalline oxides' values were calculated beforehand in the DFT code, with the same PAW files. A threshold shift is the vacuum step of a blank, which is the same stack with a layer of HfO₂, less this stack's.", "check_against_measurements": "This method missed its check: for six elements, differences between mean shifts were 0.32 V off, where 0.25 was allowed and predicting no change gives 0.44. That supports a large change's direction, and not its size. The other quantities are unchecked. Measured with Y alone, in other stacks: −0.14 V for 0.1 nm of its oxide, and −0.22 V for 0.7 nm (Zheng et al., IEEE Transactions on Electron Devices, 2022). No measured shift was compared for Zr.", "limits": "There is no silicon channel, gate metal or fixed charge, and the layer was put at the interface by hand. The potentials have no explicit long-range electrostatics. PET-MAD's energies favour large dipoles more than r²SCAN's do, so it probably exaggerates differences between layers. The slab's free faces can set its gap. The melt's height is fixed by an assumed volume for each oxide, which the added thickness mostly repeats.", "note": "This is one small glass. Its step scatters from glass to glass by 0.6 to 1.2 V, depending on the layer, so only the mean of many is a prediction. A state's shares are as the DFT code divides it among the atoms, and another division would give other shares.", "zero_of_the_shifts": "The blank only adds HfO₂ to HfO₂, which should shift nothing, yet its vacuum step lies 0.26 ± 0.05 V from that of the stack with no layer, for an unknown cause. So the zero of these shifts is unsure by about that much, and those from the blank were mostly more negative than the measured ones. This layer's mean shift is negative from the blank and positive from the stack with no layer, so the calculation doesn't show which way it moves a threshold.", "threshold_shift_of_all_cells_V": {"mean": -0.12, "standard_error": 0.061, "cells": 127, "mean_from_the_stack_with_no_layer": 0.141}, "r2SCAN": {"vacuum_step_hafnia_less_silica_eV": -0.962, "slab_gap_eV": 4.353, "highest_filled_state_shares": {"Si": 0.03, "O": 0.94, "Hf": 0.02, "Zr": 0.0, "Y": 0.0}, "lowest_empty_state_shares": {"Si": 0.0, "O": 0.39, "Hf": 0.6, "Zr": 0.01, "Y": 0.0}, "threshold_shift_V": -0.638, "largest_force_left_eV_per_angstrom": 0.074, "dopants": {"Y": {"effective_coordination_number": 4.2, "oxygen_bond_angstrom": 2.219, "share_of_its_oxygens_on_Si": 0.45, "share_of_its_oxygens_on_Hf": 0.36}, "Zr": {"effective_coordination_number": 5.39, "oxygen_bond_angstrom": 2.102, "share_of_its_oxygens_on_Si": 0.38, "share_of_its_oxygens_on_Hf": 0.52}}, "Si_O_Si_bridges": 41, "oxygens_on_one_Si": 14, "O_O_bonds": 0}, "structure_from_the_learned_potentials": {"cell_angstrom": [10.5, 10.5, 29.0], "elements": "Si Si Si Si O Si O O O O O O O O Si O Si O O O O Si Si O Si O Si Si O Si O Si O O Si O O Si Si O Si O O O Si O Si O O O O O O O O Si O O O Si O O O O O O Si O O O Si O O O O Hf Hf Hf O O Hf O Hf O Hf O O Hf O O Hf Hf O O Hf Hf O O Hf Hf O O O O Hf O O Hf O Hf O O Hf O O O O O O O Hf O O O O Hf Hf O O O O O Hf Hf O O O O O O O O Hf Hf O O O O Zr Zr O Y Zr O Zr Y O Zr O O O O O O Zr O O", "tags": "10110101010010101001100110010000001010010001110011011111001011010101111012222222211112211112212111111122111221212121221211121121221112221212222211111111111111111111111", "positions_angstrom": [[5.334, 9.906, 11.87], [0.029, 0.477, 6.16], [4.215, 2.122, 11.791], [2.02, 2.284, 9.882], [0.359, 4.674, 5.521], [9.946, 3.668, 10.747], [9.82, 3.483, 7.543], [8.716, 9.994, 9.924], [0.684, 6.24, 7.73], [6.929, 9.78, 11.838], [0.181, 1.954, 5.508], [3.672, 9.9, 7.812], [0.361, 7.237, 10.145], [10.15, 7.222, 5.532], [4.393, 3.865, 9.459], [7.643, 7.976, 5.61], [10.392, 6.033, 9.098], [6.54, 6.491, 7.408], [8.519, 3.264, 5.24], [4.974, 0.883, 12.483], [1.272, 9.29, 11.756], [5.299, 6.483, 8.42], [2.772, 0.63, 7.211], [3.866, 3.278, 12.827], [8.522, 9.563, 11.542], [7.267, 3.893, 7.462], [9.726, 9.904, 8.681], [2.127, 8.044, 16.188], [4.418, 3.445, 7.911], [9.18, 8.419, 6.036], [9.658, 9.838, 5.361], [4.358, 3.107, 6.341], [4.987, 6.878, 5.329], [2.139, 1.494, 8.439], [0.629, 3.747, 14.542], [1.559, 10.446, 6.368], [4.688, 10.017, 10.364], [0.732, 6.16, 6.1], [6.57, 6.749, 5.82], [5.234, 7.979, 8.997], [3.713, 6.039, 5.992], [9.44, 8.628, 7.655], [3.912, 6.239, 7.596], [5.014, 2.778, 10.509], [4.069, 9.082, 9.202], [2.443, 0.05, 18.397], [8.556, 4.02, 8.417], [9.779, 0.637, 7.605], [4.606, 8.724, 12.726], [10.198, 4.329, 15.789], [2.232, 6.563, 5.599], [0.527, 2.342, 10.677], [5.195, 5.292, 9.555], [9.449, 0.121, 12.425], [8.645, 3.235, 9.83], [1.288, 8.626, 10.29], [7.074, 5.351, 5.169], [8.817, 5.601, 8.74], [9.528, 4.386, 12.087], [9.993, 3.36, 5.932], [0.377, 4.732, 9.922], [2.75, 1.494, 11.166], [3.708, 4.437, 5.644], [0.723, 9.729, 9.249], [3.584, 1.677, 6.252], [4.015, 6.142, 13.598], [7.146, 3.866, 5.838], [2.778, 3.719, 9.785], [2.775, 8.282, 9.764], [8.937, 8.057, 11.813], [4.321, 7.695, 13.969], [5.812, 2.971, 5.607], [7.69, 2.882, 19.921], [0.716, 6.674, 23.778], [7.72, 6.673, 23.771], [4.219, 0.055, 22.3], [5.968, 2.719, 23.401], [7.719, 0.057, 22.302], [5.969, 4.19, 22.008], [9.471, 6.718, 21.815], [9.468, 2.719, 23.407], [2.828, 2.64, 17.871], [4.243, 9.536, 18.366], [4.126, 5.513, 20.132], [0.609, 9.65, 18.294], [5.97, 6.717, 21.815], [9.47, 4.19, 22.017], [4.158, 4.217, 18.398], [1.25, 9.419, 16.376], [2.328, 5.133, 18.262], [7.777, 4.314, 18.384], [7.719, 5.304, 22.298], [7.715, 3.867, 23.828], [0.723, 5.721, 20.279], [0.719, 5.306, 22.303], [7.7, 9.546, 18.242], [4.233, 0.299, 20.149], [5.985, 8.134, 17.843], [9.652, 6.402, 16.272], [2.488, 1.619, 19.707], [0.734, 2.804, 19.525], [4.287, 2.384, 15.4], [2.466, 1.47, 21.818], [2.468, 9.443, 22.017], [9.421, 1.687, 19.68], [0.643, 0.342, 20.145], [0.724, 1.662, 16.799], [0.717, 0.057, 22.304], [5.971, 1.467, 21.818], [5.972, 1.714, 19.763], [2.465, 6.721, 21.82], [5.951, 2.906, 17.95], [4.219, 5.305, 22.299], [7.73, 8.077, 19.78], [4.22, 6.672, 23.774], [5.954, 0.271, 18.314], [9.468, 9.441, 22.012], [4.22, 3.864, 23.826], [1.97, 3.39, 15.498], [5.97, 9.439, 22.011], [5.978, 7.005, 19.758], [7.669, 5.627, 16.602], [7.811, 5.55, 20.08], [0.718, 1.424, 23.778], [9.324, 8.054, 17.725], [9.55, 6.836, 19.648], [2.469, 2.719, 23.404], [1.989, 0.612, 14.111], [7.717, 9.115, 23.828], [0.716, 9.117, 23.829], [0.813, 8.067, 19.472], [4.232, 2.844, 19.943], [2.432, 6.693, 19.614], [2.468, 7.969, 23.405], [4.219, 9.114, 23.828], [0.719, 3.867, 23.831], [7.738, 0.313, 20.095], [7.719, 1.424, 23.777], [4.22, 8.047, 19.824], [4.218, 1.422, 23.773], [2.469, 4.191, 22.015], [9.468, 1.47, 21.821], [5.969, 7.967, 23.401], [9.468, 7.968, 23.401], [4.193, 0.004, 16.485], [3.033, 8.188, 14.857], [9.166, 2.833, 17.871], [1.122, 6.791, 16.185], [3.505, 4.373, 14.433], [5.899, 6.491, 16.461], [10.496, 2.373, 13.949], [10.097, 6.444, 12.605], [2.622, 1.22, 15.945], [4.456, 5.077, 16.253], [5.907, 1.475, 16.336], [9.133, 1.521, 15.899], [9.416, 0.215, 18.195], [0.86, 0.701, 12.552], [9.284, 6.829, 14.47], [7.544, 10.494, 16.389], [3.019, 7.918, 17.594], [5.889, 5.481, 18.406], [9.67, 5.338, 18.232], [5.631, 7.681, 14.928], [0.83, 3.59, 17.616], [1.364, 4.871, 13.635], [7.314, 2.506, 15.537]]}, "structure_after_r2SCAN": {"cell_angstrom": [10.5, 10.5, 29.0], "elements": "Si Si Si Si O Si O O O O O O O O Si O Si O O O O Si Si O Si O Si Si O Si O Si O O Si O O Si Si O Si O O O Si O Si O O O O O O O O Si O O O Si O O O O O O Si O O O Si O O O O Hf Hf Hf O O Hf O Hf O Hf O O Hf O O Hf Hf O O Hf Hf O O Hf Hf O O O O Hf O O Hf O Hf O O Hf O O O O O O O Hf O O O O Hf Hf O O O O O Hf Hf O O O O O O O O Hf Hf O O O O Zr Zr O Y Zr O Zr Y O Zr O O O O O O Zr O O", "tags": "10110101010010101001100110010000001010010001110011011111001011010101111012222222211112211112212111111122111221212121221211121121221112221212222211111111111111111111111", "positions_angstrom": [[5.354, 9.889, 11.745], [0.029, 0.477, 6.16], [4.241, 2.041, 11.678], [2.034, 2.296, 9.855], [0.359, 4.674, 5.521], [9.93, 3.628, 10.738], [9.82, 3.483, 7.543], [8.712, 10.067, 9.901], [0.684, 6.24, 7.73], [6.938, 9.757, 11.798], [0.181, 1.954, 5.508], [3.672, 9.9, 7.812], [0.41, 7.198, 10.1], [10.15, 7.222, 5.532], [4.414, 3.855, 9.452], [7.643, 7.976, 5.61], [10.394, 6.006, 9.084], [6.54, 6.491, 7.408], [8.519, 3.264, 5.24], [4.99, 0.832, 12.424], [1.257, 9.194, 11.73], [5.299, 6.483, 8.42], [2.772, 0.63, 7.211], [3.875, 3.238, 12.639], [8.519, 9.538, 11.487], [7.267, 3.893, 7.462], [9.726, 9.904, 8.681], [2.1, 7.958, 15.824], [4.418, 3.445, 7.911], [9.18, 8.419, 6.036], [9.658, 9.838, 5.361], [4.358, 3.107, 6.341], [4.987, 6.878, 5.329], [2.139, 1.494, 8.439], [0.607, 3.714, 14.212], [1.559, 10.446, 6.368], [4.752, 10.099, 10.237], [0.732, 6.16, 6.1], [6.57, 6.749, 5.82], [5.252, 7.977, 8.994], [3.713, 6.039, 5.992], [9.44, 8.628, 7.655], [3.912, 6.239, 7.596], [5.051, 2.693, 10.403], [4.095, 9.089, 9.172], [2.446, 0.04, 17.935], [8.556, 4.02, 8.417], [9.779, 0.637, 7.605], [4.562, 8.653, 12.414], [10.149, 4.302, 15.414], [2.232, 6.563, 5.599], [0.534, 2.322, 10.627], [5.212, 5.283, 9.549], [9.431, 0.036, 12.438], [8.635, 3.211, 9.812], [1.315, 8.588, 10.254], [7.074, 5.351, 5.169], [8.817, 5.601, 8.74], [9.494, 4.349, 12.068], [9.993, 3.36, 5.932], [0.358, 4.704, 9.916], [2.764, 1.433, 11.076], [3.708, 4.437, 5.644], [0.723, 9.706, 9.243], [3.584, 1.677, 6.252], [3.999, 6.068, 13.221], [7.146, 3.866, 5.838], [2.798, 3.727, 9.8], [2.812, 8.287, 9.746], [8.912, 8.012, 11.595], [4.297, 7.601, 13.629], [5.812, 2.971, 5.607], [7.692, 2.832, 19.554], [0.709, 6.632, 23.377], [7.712, 6.632, 23.37], [4.212, 0.013, 21.899], [5.961, 2.678, 23.0], [7.712, 0.015, 21.901], [5.962, 4.148, 21.607], [9.464, 6.677, 21.414], [9.461, 2.677, 23.006], [2.802, 2.602, 17.52], [4.243, 9.483, 17.97], [4.122, 5.468, 19.73], [0.605, 9.607, 17.908], [5.963, 6.676, 21.414], [9.462, 4.148, 21.616], [4.151, 4.175, 18.015], [1.202, 9.316, 15.997], [2.317, 5.079, 17.881], [7.766, 4.245, 18.003], [7.712, 5.263, 21.897], [7.708, 3.825, 23.427], [0.718, 5.677, 19.881], [0.712, 5.265, 21.902], [7.688, 9.491, 17.871], [4.208, 0.251, 19.739], [5.983, 8.079, 17.461], [9.634, 6.363, 15.953], [2.481, 1.574, 19.319], [0.71, 2.751, 19.151], [4.27, 2.371, 15.177], [2.458, 1.428, 21.417], [2.46, 9.401, 21.616], [9.411, 1.635, 19.281], [0.662, 0.287, 19.737], [0.689, 1.583, 16.47], [0.71, 0.015, 21.903], [5.963, 1.425, 21.417], [5.974, 1.673, 19.37], [2.458, 6.679, 21.419], [5.98, 2.866, 17.566], [4.212, 5.264, 21.898], [7.715, 8.026, 19.411], [4.213, 6.63, 23.373], [5.951, 0.225, 17.931], [9.461, 9.4, 21.611], [4.212, 3.823, 23.425], [1.917, 3.358, 15.211], [5.962, 9.397, 21.61], [5.97, 6.954, 19.372], [7.673, 5.544, 16.231], [7.808, 5.5, 19.686], [0.711, 1.383, 23.378], [9.303, 7.969, 17.364], [9.541, 6.771, 19.269], [2.461, 2.677, 23.003], [2.037, 0.593, 13.886], [7.71, 9.074, 23.427], [0.708, 9.075, 23.428], [0.808, 8.018, 19.067], [4.235, 2.797, 19.554], [2.422, 6.646, 19.217], [2.46, 7.928, 23.004], [4.212, 9.072, 23.427], [0.712, 3.825, 23.43], [7.727, 0.265, 19.706], [7.712, 1.382, 23.376], [4.217, 8.002, 19.434], [4.211, 1.381, 23.372], [2.462, 4.15, 21.614], [9.461, 1.428, 21.42], [5.962, 7.926, 23.0], [9.46, 7.926, 23.0], [4.23, -0.092, 16.089], [3.009, 8.092, 14.502], [9.135, 2.758, 17.477], [1.121, 6.687, 15.799], [3.459, 4.368, 14.172], [5.924, 6.441, 16.098], [10.522, 2.313, 13.63], [10.111, 6.45, 12.423], [2.64, 1.176, 15.724], [4.438, 5.07, 15.918], [5.916, 1.408, 15.949], [9.129, 1.379, 15.47], [9.403, 0.139, 17.82], [0.86, 0.65, 12.402], [9.211, 6.906, 14.202], [7.549, 10.392, 16.015], [2.998, 7.86, 17.221], [5.888, 5.426, 18.027], [9.677, 5.256, 17.865], [5.621, 7.6, 14.561], [0.785, 3.543, 17.245], [1.382, 4.831, 13.328], [7.321, 2.375, 15.087]]}, "run_times": ["melt and quench of 2 cells with the learned potential PET-MAD, 64 runs (167 atoms): 2,131 to 6,857 s each on 4 vCPUs (AMD EPYC, Intel Xeon).", "r²SCAN relaxation, 127 runs (167 atoms): 118 to 1,053 s each on 16 vCPUs (AMD EPYC, Intel Xeon).", "HSE06 single point, 4 runs (167 atoms): 379 to 1,100 s each on 16 vCPUs (AMD EPYC)."]}